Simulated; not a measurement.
{"formula": "MgCrO4·5H2O", "space_group": "P-1", "property": "large polarons", "method": {"name": "r²SCAN+rVV10, by Fröhlich's model and Feynman's solution of it, from the band masses, the Born charges and the vibrations at Γ, with the response to a field in r²SCAN", "program": "dft", "known_error": "In our tests on six simple semiconductors and halides, the electrons' coupling lay within 20% of the value that follows from measurements in five (listed by Devreese, arXiv:cond-mat/0004497) and was half of it in CuCl (whose measured phonon we took from memory), and holes, edges of d or f bands and compounds of Pb, Bi or Po weren't tested."}, "notes": ["Masses are in electron masses, at the polar phonons' energy from each band edge, and α is the Fröhlich coupling. The model leaves out short-range forces, which can trap a carrier whatever its α.", "Here k is in the reciprocal vectors of the cell that is given.", "The remaining notes are on the crystal's structure and ground state.", "In a chromate or an alkali metal's vanadate, the gap in r²SCAN+rVV10 can be too wide, as four were by 15 to 23% in our tests."], "caution": "Some of these results are doubtful; see the notes after them.", "values": {"electron_frohlich_coupling": 14.3, "electron_polaron_binding_meV": null, "electron_polaron_mass_m_e": null, "hole_frohlich_coupling": 12.2, "hole_polaron_binding_meV": null, "hole_polaron_mass_m_e": null, "mean_longitudinal_polar_phonon_meV": 68}, "structure": {"cell": {"a": 6.11, "b": 6.273, "c": 10.49, "alpha": 76.34, "beta": 82.02, "gamma": 71}, "sites": [["Mg", "1a", 0, 0, 0], ["Mg", "1g", 0, 0.5, 0.5], ["Cr", "2i", 0.3567, 0.0278, 0.7102], ["O", "2i", 0.0316, 0.2309, 0.4176], ["O", "2i", 0.1507, 0.1919, 0.0713], ["O", "2i", 0.1753, 0.7021, 0.1235], ["O", "2i", 0.1756, 0.2865, 0.6643], ["O", "2i", 0.2775, 0.9189, 0.8611], ["O", "2i", 0.3034, 0.5393, 0.4042], ["O", "2i", 0.3461, 0.4524, 0.8669], ["O", "2i", 0.3572, 0.8589, 0.614], ["O", "2i", 0.3804, 0.9514, 0.2934], ["H", "2i", 0.1038, 0.8147, 0.5907], ["H", "2i", 0.1072, 0.6607, 0.2113], ["H", "2i", 0.1669, 0.1252, 0.3793], ["H", "2i", 0.2251, 0.2948, 0.0091], ["H", "2i", 0.2503, 0.1125, 0.1441], ["H", "2i", 0.2698, 0.4432, 0.7939], ["H", "2i", 0.3434, 0.6552, 0.1312], ["H", "2i", 0.2945, 0.6155, 0.8715], ["H", "2i", 0.3441, 0.682, 0.3698], ["H", "2i", 0.4413, 0.4075, 0.3962]], "relaxed_in": "r²SCAN+rVV10", "starting_structure": "a measured one from the Crystallography Open Database"}, "ground_state": {"method": "r²SCAN+rVV10", "program": "dft", "energy_above_hull_meV_per_atom": 0, "magnetic_order": "none"}, "notes_on_the_results": {"notes": ["ε∞ is 2.57 and ε₀ is 5.82, and 1/ε∞ − 1/ε₀, as a mean over directions, is 0.217. The longitudinal polar modes that screen most lie between 22 and 122 meV. One mean stands for them only roughly.", "Electrons, at the zone-boundary point k = (0.5, 0, 0): the conductivity mass is 13, and α uses ⟨√m⟩² = 18. Summed over the polar modes, α is 14.26, and with a mean phonon of 68 meV the length √(ħ/2mω) is 1.8 Å. The polaron is bound by 1660 meV, and its mass is 22000. With the band's anisotropy, the coupling is taken to add to the polaron's mass as α = 17.60 would in a round band. By direction and band, the masses run from about 6.8 to 92 or more, so one mass stands for them only roughly. The polaron's binding and mass count as no value, since so strongly coupled a carrier may well trap itself and hop, which a large polaron's model doesn't describe.", "Holes, at the zone-boundary point k = (0.5, 0.5, 0.5): the conductivity mass is 12, and α uses ⟨√m⟩² = 13. Summed over the polar modes, α is 12.25, and with a mean phonon of 68 meV the length √(ħ/2mω) is 2.1 Å. The polaron is bound by 1270 meV, and its mass is 4200. The polaron's binding and mass count as no value, since so strongly coupled a carrier may well trap itself and hop, which a large polaron's model doesn't describe."]}, "run_times": {"this_property": ["r²SCAN+rVV10 finite-difference Γ-point phonons with their ground state (42 atoms, 32 k-points): 18 min on 16 vCPUs (Intel Xeon).", "r²SCAN DFPT permittivity and Born charges with their ground state (42 atoms, 32 k-points, further k-points of its own for the field's response): 23 s on 16 vCPUs (Intel Xeon).", "r²SCAN+rVV10 single point with band energies, 2 runs (42 atoms, 32 k-points, bands at 189 k-points): 24 to 29 s each on 16 vCPUs (Intel Xeon).", "Together these used 5.2 vCPU-hours."]}}